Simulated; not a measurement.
{"formula": "Ni3PtSi4", "space_group": "P2_1/m", "property": "thermal expansion", "method": {"name": "the quasi-harmonic approximation to first order (Grüneisen's relation), by finite displacements in r²SCAN", "program": "The DFT code for the forces and stresses, with our own scripts for the phonons and their sums", "known_error": "In our test of r²SCAN on 24 metals, mostly elements, the mean coefficient near 300 K was typically 10% from the measured one, and nine in ten were within 27%, while along an axis r²SCAN and PBEsol differed by up to 7 × 10⁻⁶/K in seven metals, and by 17 in a layered one."}, "notes": ["The phonons are frozen waves at 6 special wavevectors, in supercells of up to 64 atoms, with the crystal pulled and pushed by up to 0.8%.", "The modes and the stiffness are kept as at 0 K, so above 300 K a real crystal's coefficient usually rises further than these do.", "The full quasi-harmonic approximation, which lets the crystal soften as it swells and here, as a simplification, takes each frequency as a straight line in the strain, is no surer than the first order.", "The listed modes are at the volume of 0 K, and their Grüneisen parameters are for pressure from all sides. A single mode's is less sure than a group's, above all at a low frequency.", "In a metal the axes are much less sure than their mean.", "Left out are defects, melting and other changes of phase, and any anharmonicity beyond the modes' shift with strain.", "A mean coefficient is over the directions, and at one temperature unless a range is named. The bulk moduli are Reuss's bound. Those at 0 and 300 K are the static lattice's at those temperatures' volumes, so they have only the softening that comes from swelling. The modes are grouped by frequency, and their Grüneisen parameters are weighted by heat capacity. Those, the thermal pressures and any compliances are at the volume of 0 K with zero-point motion, and the mean coefficient is the thermal pressure over three times the modulus there.", "Wavevectors q are in the reciprocal axes of the conventional cell.", "The values leave out spin–orbit coupling."], "caution": "Some of these results are doubtful; see the notes after them.", "structure": {"cell": {"a": 5.217, "b": 3.423, "c": 11.401, "beta": 90.28}, "sites": [["Ni", "2e", 0.0028, 0.25, 0.3506], ["Ni", "2e", 0.5063, 0.25, 0.9011], ["Ni", "2e", 0.5065, 0.25, 0.4096], ["Pt", "2e", 0.0048, 0.25, 0.8423], ["Si", "2e", 0.1781, 0.25, 0.5401], ["Si", "2e", 0.2009, 0.25, 0.0415], ["Si", "2e", 0.6632, 0.25, 0.219], ["Si", "2e", 0.676, 0.25, 0.6957]], "relaxed_in": "r²SCAN", "starting_structure": "an ordered model of a disordered alloy, made by putting other elements into a structure from the Materials Project or the Crystallography Open Database and relaxing it with the learned potential PET-OMat"}, "values": {"mean_linear_expansion_at_300_K_1e-6_per_K": 9.4, "expansion_by_axis_at_300_K_1e-6_per_K": {"a": 11.5, "b": 1.4, "c": 15.1}, "principal_expansions_at_300_K_1e-6_per_K": [1.4, 11.5, 15.1], "mean_linear_expansion_by_temperature_1e-6_per_K": {"100 K": 4.5, "200 K": 8.1, "300 K": 9.4, "400 K": 9.9, "500 K": 10.2, "700 K": 10.5, "1000 K": 10.7, "1300 K": null}, "mean_linear_expansion_from_300_to_1000_K_1e-6_per_K": 10.3, "fully_quasi_harmonic_expansion_at_300_K_1e-6_per_K": 9.8, "electrons_part_of_expansion_1e-6_per_K": 0.1, "mean_gruneisen_parameter_at_300_K": 1.73, "mean_frequency_by_third_of_the_modes_cm-1": {"lowest": 128, "middle": 239, "highest": 359}, "gruneisen_parameter_by_third_of_the_modes": {"lowest": 1.6, "middle": 1.9, "highest": 1.8}, "part_of_mean_expansion_by_third_of_the_modes_1e-6_per_K": {"lowest": 3.1, "middle": 3.4, "highest": 2.8}, "thermal_pressure_at_300_K_MPa_per_K": 5.0, "zero_point_swelling_percent_of_volume": 0.56, "volume_at_300_K_Å3_per_atom": 12.86, "density_at_300_K_g_per_cm3": 7.8, "static_bulk_modulus_GPa": 182, "bulk_modulus_at_0_K_GPa": 178, "bulk_modulus_at_300_K_GPa": 174, "heat_capacity_at_constant_pressure_at_300_K_J_per_K_mol_atoms": 22.5, "specific_heat_at_300_K_J_per_g_K": 0.373, "electrons_part_of_heat_capacity_J_per_K_mol_atoms": 0.2, "calculated_wavevectors": [{"at": "q = (0, 0, 1/2)", "percent_of_zone": 12.5, "modes_as_cm-1_and_gruneisen_parameter": [[47, 1.9], [52, 1.0], [54, 1.3], [61, 1.4], [72, 2.0], [91, 1.8], [98, 2.1], [121, 2.7], [128, 1.6], [137, 2.6], [139, 2.0], [140, 1.9], [149, 1.9], [156, 3.0], [167, 1.5], [168, 3.3], [186, 1.98], [199, 1.49], [209, 1.67], [209, 1.36], [211, 1.34], [219, 1.63], [231, 1.81], [245, 1.64], [246, 2.05], [251, 1.81], [284, 1.98], [285, 2.06], [289, 1.96], [292, 2.03], [299, 2.07], [307, 2.12], [308, 2.02], [312, 2.23], [322, 1.71], [324, 1.84], [328, 2.01], [329, 2.27], [330, 1.99], [332, 1.91], [348, 1.52], [348, 1.5], [370, 1.6], [382, 1.48], [389, 1.53], [390, 1.51], [410, 1.38], [430, 1.35]]}, {"at": "q = (1/2, 0, 1/2)", "percent_of_zone": 12.5, "modes_as_cm-1_and_gruneisen_parameter": [[82, 2.1], [88, 1.9], [88, 1.8], [105, 1.6], [115, 2.3], [117, 1.4], [120, 1.1], [123, 2.3], [128, 1.6], [136, 2.8], [139, 1.8], [143, 1.9], [148, 2.3], [158, 2.7], [158, 2.3], [164, 1.2], [180, 1.5], [183, 1.88], [201, 1.88], [207, 1.76], [212, 1.57], [212, 1.82], [213, 2.05], [230, 1.95], [243, 1.93], [248, 1.91], [270, 2.24], [285, 1.8], [288, 2.04], [290, 2.08], [296, 2.12], [301, 2.15], [304, 2.17], [315, 2.28], [317, 1.84], [319, 1.83], [326, 2.1], [329, 2.14], [329, 1.82], [336, 1.9], [346, 1.53], [349, 1.46], [368, 1.57], [386, 1.58], [390, 1.47], [391, 1.51], [405, 1.39], [422, 1.36]]}, {"at": "q = (0, 1/4, 1/2)", "percent_of_zone": 25.0, "modes_as_cm-1_and_gruneisen_parameter": [[67, 0.5], [73, 0.4], [84, 1.5], [97, 1.5], [102, 1.4], [108, 2.0], [129, 1.7], [132, 1.6], [133, 1.4], [142, 2.0], [147, 1.9], [150, 2.1], [157, 2.0], [157, 1.8], [166, 2.3], [174, 1.85], [188, 2.03], [198, 1.72], [200, 1.19], [212, 1.69], [212, 1.6], [223, 1.7], [227, 1.83], [231, 1.89], [232, 1.76], [238, 1.33], [271, 1.99], [273, 2.04], [284, 2.11], [293, 1.98], [298, 1.82], [303, 1.97], [316, 2.04], [320, 2.05], [330, 2.08], [330, 2.06], [344, 1.56], [347, 1.82], [352, 1.82], [355, 1.77], [360, 1.76], [360, 1.91], [368, 1.65], [382, 1.51], [384, 1.52], [385, 1.58], [396, 1.47], [415, 1.36]]}, {"at": "q = (1/2, 1/4, −1/2)", "percent_of_zone": 25.0, "modes_as_cm-1_and_gruneisen_parameter": [[86, 1.3], [87, 1.1], [95, 1.4], [102, 1.5], [109, 1.0], [121, 1.5], [124, 1.6], [126, 1.6], [133, 1.4], [139, 1.6], [147, 1.8], [150, 1.8], [153, 1.8], [161, 2.0], [162, 1.8], [169, 1.3], [186, 1.87], [190, 2.0], [196, 1.73], [202, 1.89], [207, 1.68], [209, 2.09], [216, 2.14], [226, 2.0], [227, 2.07], [233, 1.82], [265, 2.14], [267, 1.9], [278, 2.13], [287, 2.16], [296, 1.82], [299, 1.91], [320, 1.93], [322, 2.08], [332, 2.06], [338, 2.07], [342, 1.63], [344, 1.79], [349, 1.78], [353, 1.96], [359, 1.66], [364, 1.79], [366, 1.61], [382, 1.6], [385, 1.52], [387, 1.57], [397, 1.43], [412, 1.43]]}, {"at": "q = (0, 1/2, 1/2)", "percent_of_zone": 12.5, "modes_as_cm-1_and_gruneisen_parameter": [[90, 0.9], [90, 0.9], [107, 1.2], [107, 1.2], [115, 1.7], [115, 1.7], [133, 0.9], [133, 0.9], [158, 1.6], [158, 1.6], [161, 1.8], [161, 1.8], [174, 1.84], [174, 1.84], [181, 1.44], [181, 1.44], [194, 1.56], [194, 1.56], [204, 1.71], [204, 1.71], [209, 1.18], [209, 1.18], [227, 1.93], [227, 1.93], [239, 1.65], [239, 1.65], [269, 2.02], [269, 2.02], [277, 2.22], [277, 2.22], [293, 1.72], [293, 1.72], [333, 1.94], [333, 1.94], [337, 1.85], [337, 1.85], [351, 1.99], [351, 1.99], [367, 1.78], [367, 1.78], [371, 1.66], [371, 1.66], [381, 1.68], [381, 1.68], [385, 1.67], [385, 1.67], [401, 1.37], [401, 1.37]]}, {"at": "q = (1/2, 1/2, 1/2)", "percent_of_zone": 12.5, "modes_as_cm-1_and_gruneisen_parameter": [[91, 0.9], [91, 0.9], [106, 1.0], [106, 1.0], [120, 1.3], [120, 1.3], [131, 1.2], [131, 1.2], [143, 1.1], [143, 1.1], [156, 1.6], [156, 1.6], [169, 1.4], [169, 1.4], [176, 1.35], [176, 1.35], [182, 1.47], [182, 1.47], [198, 1.92], [198, 1.92], [203, 2.17], [203, 2.17], [216, 1.67], [216, 1.67], [219, 2.21], [219, 2.21], [262, 2.05], [262, 2.05], [275, 2.21], [275, 2.21], [283, 1.88], [283, 1.88], [336, 1.71], [336, 1.71], [341, 1.91], [341, 1.91], [357, 1.88], [357, 1.88], [363, 1.75], [363, 1.75], [368, 1.76], [368, 1.76], [377, 1.82], [377, 1.82], [383, 1.58], [383, 1.58], [395, 1.48], [395, 1.48]]}]}, "ground_state": {"method": "r²SCAN", "program": "dft", "energy_above_hull_meV_per_atom": 6, "magnetic_order": "none"}, "notes_on_the_results": {"notes": ["As a check, a set that samples the zone more coarsely (4 special wavevectors, in supercells of up to 32 atoms) gives a mean coefficient of 9.4 × 10⁻⁶/K and a mean Grüneisen parameter of 1.75, both at 300 K. In one direction the two sets' coefficients differ by up to 0.2 × 10⁻⁶/K. Both sets were chosen by the learned potentials PET-OMAD and PET-MAD, which give 9.3 and 9.6 × 10⁻⁶/K for the mean coefficient at 300 K, on structures that the potentials relaxed and DFT didn't.", "By 1300 K its length in one direction has changed by over 1.7%, beyond which this first-order theory isn't trusted. At face value, and if the crystal stays solid, its mean coefficient is 10.8 × 10⁻⁶/K at 1300 K, which isn't counted as a result.", "In the coarser set of wavevectors, the Grüneisen parameters of the groups of modes differ by up to 0.04, and their mean frequencies by up to 1%.", "No mode at these wavevectors has a negative Grüneisen parameter.", "In so low a symmetry the expansion's principal directions needn't be the cell's axes. That of the lowest coefficient lies at 90° to a, 0° to b and 90° to c, and that of the highest at 90° to a, 90° to b and 0° to c. At the rate that holds at 300 K, β changes by 0.00° for each 1000 K.", "In DFT the crystal has no imaginary mode at the wavevectors that were calculated for these numbers, near the volume that zero-point motion gives it. The electrons are smeared by 0.25 eV, which can hide an instability that comes from states near the Fermi level. The crystal is stable throughout the zone in the learned potentials PET-OMAD, PET-MAD and PET-OMat, on structures that the potentials relaxed and DFT didn't.", "A separate calculation of its harmonic spectrum, by frozen waves, found no imaginary mode at its own wavevectors."]}, "run_times": {"this_property": ["The learned potential PET-OMAD, relaxation, and quasi-harmonic phonons in supercells (16-atom unit cell): 2.1 min on 16 vCPUs (AMD EPYC).", "The learned potential PET-MAD, relaxation, and quasi-harmonic phonons in supercells (16-atom unit cell): 2.3 min on 16 vCPUs (Intel Xeon).", "The learned potential PET-OMat, relaxation, and quasi-harmonic phonons in supercells (16-atom unit cell): 1.7 min on 16 vCPUs (Intel Xeon).", "r²SCAN single point, 704 runs: from 8 s (16 atoms, 192 k-points) to 1.8 min (64 atoms, 48 k-points) on 16 vCPUs, summing to 9.1 h.", "Together these used 148 vCPU-hours."]}}